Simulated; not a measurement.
{"formula": "Hf2FeCo", "space_group": "P4/mmm", "property": "Bader charges", "method": {"name": "r²SCAN, with Bader's analysis of the density", "program": "our DFT code", "known_error": "In our tests on over 100 crystals, our DFT code's and VASP's mean charges of an element differed by 0.01 e in the median, and by about 0.3 e at most, in perchlorates, where our DFT code's match a calculation with all the electrons."}, "notes": ["A Bader charge is not an oxidation state: in a salt it's usually smaller, and in an alloy it also counts how the atoms share the space.", "Our own script averages the atoms' charges, and gives any maximum of the density on a bond between two like atoms of a non-metal or metalloid to those atoms.", "Electrons between the atoms, as in an electride, count as an atom's unless the density has a maximum there.", "The values leave out spin–orbit coupling.", "The remaining notes are on the crystal's structure and ground state.", "r²SCAN puts the magnetic metals Cr, Fe and Co too low in energy beside many of their compounds, so one that has been made can seem unstable, most of all where that element is among its competing phases.", "r²SCAN can give a metal moments that are too large, or that the real one lacks, and can choose the wrong order."], "structure": {"cell": {"a": 3.152, "c": 6.315}, "sites": [["Hf", "2g", 0, 0, 0.2465], ["Fe", "1c", 0.5, 0.5, 0], ["Co", "1d", 0.5, 0.5, 0.5]], "relaxed_in": "r²SCAN", "starting_structure": "a calculated one from the Alexandria database"}, "values": {"mean_charges_e": {"Hf": 1.33, "Fe": -1.32, "Co": -1.33}, "mean_basin_volumes_Å3": {"Hf": 14.0, "Fe": 17.2, "Co": 17.6}}, "ground_state": {"method": "r²SCAN", "program": "our DFT code", "energy_above_hull_meV_per_atom": 29, "magnetic_order": "ferromagnetic"}, "notes_on_the_results": {"notes": ["The remaining notes are on the crystal's structure and ground state.", "Another structure of this formula, one built by analogy with a form of Hf₂FeRh, in space group Fm-3m, lies 5 meV per atom below the crystal."]}, "run_times": {"this_property": ["Our DFT code, r²SCAN single point with Bader charges (4 atoms, 3,456 k-points, spin-polarised): 1.9 min on 4 vCPUs (AMD EPYC)."]}}